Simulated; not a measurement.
{"formula": "Ti2O(PO4)2", "space_group": "C2/m", "property": "relaxed structure and formation energy", "method": {"name": "r²SCAN", "program": "dft", "known_error": "On oxides and halides in our tests, it missed measured formation enthalpies by 0.07 eV per atom and volumes by 1% on average. Its competing phases and elements may have used any of our builds. Put on one zero, their energies agreed within 0.13 meV per atom in nine of ten, but about one magnetic run in fifty ended in another state."}, "notes": ["A learned potential took the relaxation's first steps, and DFT finished it. No distortion of lower symmetry was looked for, except any that an order of spins or orbitals brings, so the crystal may be unstable against one.", "The hull is built from a list of measured and predicted phases of these elements, in the same method. Most of those were relaxed by a learned potential and then loosely by DFT, which in a few left the potential's cell as it was.", "In our tests the cohesive energies of 22 transition metals missed by 0.4 eV per atom on average, and a compound carries its elements' errors in proportion.", "A label such as Ti1 counts that element's sites, in the structure's order.", "The formation energy is relative to ω-Ti (lower in r²SCAN than its usual form), black P (measured enthalpies usually start from red P or else from white P, which lies higher) and O₂ molecules.", "In a wide-gap oxide of Ti, V, Nb, Ta, Mo or W, the gap in r²SCAN is typically 0 to 15% below the measured edge of absorption, by our tests."], "caution": "Some of these results are doubtful; see the notes after them.", "values": {"formation_energy_eV_per_atom": -2.845, "energy_above_hull_meV_per_atom": 0, "cohesive_energy_eV_per_atom": 6.05, "band_gap_eV": 3.04, "gap_is_direct": false, "least_direct_gap_eV": 3.12, "density_g_per_cm3": 3.36, "volume_Å3_per_atom": 11.47, "magnetic_order": "none", "dimensions_of_bonding": 3, "is_polar": false, "nearest_neighbours_Å": {"P–O": 1.51, "Ti–O": 1.85}, "neighbours": {"Ti1": "6 O at 1.85 to 2.04 Å [TiO₆ octahedron, uneven bonds, angles 74 to 112°]", "Ti2": "7 O at 1.91 to 2.21 Å [TiO₇ pentagonal bipyramid]", "P1 and P2": "4 O at 1.51 to 1.55 Å", "O1, O4, O6 and O7": "1 P at 1.51 to 1.54 Å and 1 Ti at 1.89 to 1.95 Å (P–O–Ti 138 to 149°)", "O2": "3 Ti (1 at 1.85, 1 at 1.99 and 1 at 2.00 Å)", "O3 and O5": "1 P at 1.55 Å and 2 Ti at 2.04 to 2.21 Å"}, "shortest_distances_of_other_pairs_Å": {"Ti–Ti": 2.95}, "lowest_mixture_of_other_formulas": [{"formula": "Ti5O4(PO4)4", "space_group": "P2_12_12_1", "share_of_atoms": 0.744, "formation_energy_eV_per_atom": -2.891, "structure_is_from": "the Materials Project"}, {"formula": "TiP2O7", "space_group": "P2_1/c", "share_of_atoms": 0.256, "formation_energy_eV_per_atom": -2.691, "structure_is_by_analogy": true}], "energy_above_that_mixture_meV_per_atom": -5}, "measured": ["Measured on Ti2P2O9 (P-1): volume 14.88 Å³/atom (diffraction)."], "structure": {"cell": {"a": 13.133, "b": 6.316, "c": 9.647, "beta": 131.81}, "sites": [["Ti", "4i", 0.0533, 0, 0.4053], ["Ti", "4i", 0.3163, 0, 0.8604], ["P", "4i", 0.1685, 0, 0.0391], ["P", "4i", 0.4074, 0, 0.6577], ["O", "4i", 0.0249, 0, 0.8448], ["O", "4i", 0.1143, 0, 0.659], ["O", "4i", 0.2616, 0, 0.5887], ["O", "4i", 0.2765, 0, 0.0219], ["O", "4i", 0.4851, 0, 0.8687], ["O", "8j", 0.0665, 0.3049, 0.4051], ["O", "8j", 0.1841, 0.1972, 0.1444]], "relaxed_in": "r²SCAN", "before_relaxation": {"source": "a guess, made by putting other elements into another crystal's structure, and relaxing or resizing it with learned potentials", "space_group": "C2/m", "cell": {"a": 13.174, "b": 6.305, "c": 9.689, "beta": 131.73}, "sites": [["Ti", "4i", 0.0519, 0, 0.4031], ["Ti", "4i", 0.3153, 0, 0.86], ["P", "4i", 0.1687, 0, 0.0385], ["P", "4i", 0.4061, 0, 0.6584], ["O", "4i", 0.0256, 0, 0.8451], ["O", "4i", 0.1135, 0, 0.6589], ["O", "4i", 0.2614, 0, 0.5915], ["O", "4i", 0.2762, 0, 0.021], ["O", "4i", 0.485, 0, 0.8686], ["O", "8j", 0.0686, 0.3047, 0.4051], ["O", "8j", 0.1842, 0.1974, 0.1434]]}}, "notes_on_the_results": {"notes": ["Through its 6 O, Ti1 shares edges with 2 Ti, and corners with 1 Ti (Ti–O–Ti 148°) and 4 P. Through its 7 O, Ti2 shares edges with 2 Ti and 1 P, and corners with 1 Ti and 4 P. Through its 4 O, P1 shares corners with 4 Ti. Through its 4 O, P2 shares an edge with 1 Ti, and corners with 4 Ti.", "Another structure of this formula, in space group P-1, lies 34 meV per atom above the crystal.", "Not all of this formula's structures in our list were calculated, and another may lie nearer to the crystal in energy than the one that is 34 meV per atom higher.", "The relaxed crystal is itself among the listed phases, one built by analogy with a form of Hf₂P₂O₉.", "No moments survive from a start with parallel spins.", "The band gap is indirect, from the zone-boundary point k = (1, 0, 0) to a point near k = (0.17, 0.53, 0.27). The least direct gap lies at the zone-boundary point k = (1, 0, 0). Here k is in the reciprocal axes of the conventional cell."]}, "run_times": {"relaxation_and_ground_state": ["The learned potential PET-MAD, first guess at the structure, which DFT may not use (26 atoms): 18 s on 4 vCPUs (AMD EPYC).", "r²SCAN single point, 2 runs (26 atoms): 12 s (36 k-points, spin-polarised) and 16 s (144 k-points) on 16 vCPUs (AMD EPYC).", "r²SCAN relaxation (26 atoms, 36 k-points, 6 steps): 13 s on 16 vCPUs (AMD EPYC).", "r²SCAN single point with band energies, 2 runs (26 atoms, 36 k-points): 9 s (bands at 38 k-points) and 13 s (bands at 87 k-points) on 16 vCPUs (AMD EPYC).", "Together these used 18 vCPU-minutes."]}}